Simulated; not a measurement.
{"formula": "AgCoO2", "space_group": "P6_3/mmc", "property": "point defect", "of": {"defect": "Ag vacancy"}, "method": {"name": "r²SCAN supercell at one k-point, searched from several starting structures in PBEsol, corrected for its size, and set against HSE06's band edges", "program": "VASP 6.6.1, with our DFT code for the band edges and the permittivity, and pydefect 0.10.1 for the correction"}, "notes": ["Charges from +1 to −1 were calculated, in a supercell of 96 atoms whose images lie 9.9 Å apart. There, at one mean-value k-point, away from Γ, VASP relaxed seven defect structures with PBEsol, and then, with r²SCAN, the best at each charge that the defect held. A relaxation stops, often at its first step in the second functional, once it is predicted to gain under 4 meV more in the first or 8 meV in the second, and that gain is counted. One that runs out of steps may have up to 50 meV left. The size correction (after Kumagai and Oba) uses a static permittivity of 11.3 to 13.0 by axis.", "The remaining notes are on the crystal's structure and ground state.", "r²SCAN puts Cu's and Ag's filled d levels too high, so such a compound's gap is typically 0.8 to 1.5 eV too narrow, and can close."], "caution": "Some of these results are doubtful; see the notes after them.", "values": {"host_band_gap_eV": 2.76, "stable_charges": [0, -1], "transition_levels": [{"charges": "0/-1", "above_valence_band_eV": 1.32, "below_conduction_band_eV": 1.44}], "formation_energy_with_fermi_level_at_valence_band_top_eV": {"0": 0.94, "-1": 2.26}, "formation_energy_with_fermi_level_in_mid_gap_eV": 0.88, "growth_for_these_energies": {"favours_the_defect": "most", "chemical_potentials_from_elements_at_0_K_eV": {"Ag": -0.07}, "in_equilibrium_with": ["O₂ gas at 1000 K and 1 bar", "solid Co₃O₄ from the Materials Project"]}, "opposite_growth": {"chemical_potentials_from_elements_at_0_K_eV": {"Ag": 0.0}, "in_equilibrium_with": ["elemental Ag"], "adds_to_formation_energy_eV": 0.07}, "unpaired_electrons": {"0": 1, "-1": 0}}, "structure": {"cell": {"a": 2.859, "c": 12.282}, "sites": [["Ag", "2c", "1/3", "2/3", 0.25], ["Co", "2a", 0, 0, 0], ["O", "4f", "1/3", "2/3", 0.0778]], "relaxed_in": "r²SCAN", "starting_structure": "a calculated one from the Materials Project"}, "ground_state": {"method": "r²SCAN", "program": "our DFT code", "energy_above_hull_meV_per_atom": 0, "magnetic_order": "none"}, "notes_on_the_results": {"notes": ["Aligned by the mean electrostatic potential, HSE06's valence-band top lies 1.18 eV below r²SCAN's, and its conduction-band bottom 0.53 eV above r²SCAN's, whose gap is 1.06 eV with the supercell's settings. Unless it is said below, a deep level stays put while those edges move, so its depth changes by that edge's shift.", "At a charge of −1, its 2 nearest O (at first 2.12 Å away) move by under 0.05 Å on average. At a charge of 0, with one unpaired electron and 80% of the atoms' spin on six Co and two O, its 2 nearest O (at first 2.12 Å away) move about 0.05 Å outwards.", "The following capture's numbers are only for information, and aren't settled, since its level may in truth be shallow. At a charge of 0 the defect can capture an electron from the conduction-band bottom, which frees 1.44 eV. The atoms then move, by 0.4 amu^½ Å in mass-weighted distance, and give 0.08 eV to phonons, so the emission peaks at 1.36 eV. Of that relaxation, 0.03 eV is the correction for the cell's size, mostly for the ions' polarisation beyond it. The motion and its forces are only those within the cell. They relax too little within the cell for the phonons' energy to be told from noise, but by a classical estimate the band is 0.15 eV wide at half its height at 300 K. As it came, that energy is 69 meV, for a Huang–Rhys factor of 1.1, which is only for information. The two states' parabolas cross 5.9 eV up, which is the classical barrier to capture without light. Any error in HSE06's gap passes into these energies.", "These further numbers aren't settled. At a charge of 0 the search for a trapped hole found one that is bound by 0.37 eV, but only 22% of it lies on its leading atom. The distortion that traps the hole costs 0.15 eV, so that its light would peak at 2.25 eV.", "O₂ is taken as no richer than at 1000 K and 1 bar, and all else is at 0 K. With the Fermi level less than 0.50 eV below the conduction-band bottom its energy is below zero, so it would form until it had pushed the Fermi level back.", "The depth of the level (0/−1) is nearly all the valence-band top's move to HSE06's and the size correction, so it may in truth be shallow. The host's Co may turn high-spin beside a defect, which wasn't sought, so lower states may have been missed. HSE06 may make the gap of a non-magnetic compound of Co far too wide, as it does pyrite's by over 1 eV, so levels may lie nearer one edge or both than is given. The edges' error also passes into the formation energies of charged states, and of those with a shallow or localised carrier."], "on_the_method": {"known_error": "This sort of defect wasn't checked systematically, but donors' levels deeper than 0.1 eV were 0.4 eV from measured ones on average, and anion vacancies' 0.6 eV; formation energies were 0.5 eV off for Schottky and Frenkel pairs, nearly all in halides, and a like calculation of neutral oxygen vacancies was 0.8 eV off."}}, "run_times": {"this_property": ["Our DFT code, r²SCAN single point (8 atoms, 128 k-points): 3 s on 4 vCPUs (AMD EPYC 9R45).", "Our DFT code, HSE06 single point with band energies (8 atoms, 300 k-points, bands at 4 k-points): 50 s on 16 vCPUs (Intel Xeon).", "Our DFT code, r²SCAN single point with band energies (8 atoms, 300 k-points, bands at 4 k-points): 6 s on 4 vCPUs (Intel Xeon).", "Our DFT code, r²SCAN DFPT Γ-point phonons, permittivity and Born charges with their ground state (8 atoms, 363 k-points, further k-points of its own for the field's response): 21 s on 16 vCPUs (AMD EPYC).", "pydefect, finite-size charge corrections, 11 runs: 2 to 4 s each on 4 vCPUs, summing to 27 s.", "Its runs, timed or not, include those on the perfect crystal, and any on an element, but not those behind its hull of competing phases."]}}